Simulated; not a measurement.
{"formula": "TlSeS2", "space_group": "P1", "property": "Bader charges", "method": {"name": "r²SCAN+rVV10, with Bader's analysis of the density", "program": "our DFT code", "known_error": "In our tests on over 100 crystals, our DFT code's and VASP's mean charges of an element differed by 0.01 e in the median, and by about 0.3 e at most, in perchlorates, where our DFT code's match a calculation with all the electrons."}, "notes": ["Sites are numbered by element in the order of the structure's list, and are given only where an element's atoms differ by 0.05 e or more.", "A Bader charge is not an oxidation state: in a salt it's usually smaller, and in an alloy it also counts how the atoms share the space.", "Our own script averages the atoms' charges, and gives any maximum of the density on a bond between two like atoms of a non-metal or metalloid to those atoms.", "The values leave out spin–orbit coupling.", "The remaining notes are on the crystal's structure and ground state.", "Without spin–orbit coupling, a narrow gap in r²SCAN+rVV10 of a compound of Sb, Te, Hg or Tl can be too wide as well as too narrow."], "caution": "The crystal's structure or ground state is in some doubt; see the notes after the results.", "values": {"mean_charges_e": {"Tl": 0.61, "Se": -0.07, "S": -0.27}, "charges_of_unlike_sites_e": {"Se1": -0.28, "Se2": 0.14, "S1": -0.45, "S2": -0.24, "S3": -0.19, "S4": -0.2}, "mean_basin_volumes_Å3": {"Tl": 30.9, "Se": 28.9, "S": 26.2}}, "structure": {"cell": {"a": 5.847, "b": 6.327, "c": 6.887, "alpha": 88.32, "beta": 64.7, "gamma": 77.79}, "sites": [["Tl", "1a", 0, 0, 0], ["Tl", "1a", 0.4476, 0.4327, 0.3764], ["Se", "1a", 0.0538, 0.5473, 0.1681], ["Se", "1a", 0.6244, 0.8063, 0.8377], ["S", "1a", 0.3147, 0.915, 0.5013], ["S", "1a", 0.3651, 0.3594, 0.8702], ["S", "1a", 0.661, 0.8983, 0.5135], ["S", "1a", 0.7074, 0.4423, 0.8284]], "relaxed_in": "r²SCAN+rVV10", "starting_structure": "a calculated one from the Alexandria database"}, "ground_state": {"method": "r²SCAN+rVV10", "program": "our DFT code", "energy_above_hull_meV_per_atom": 71, "magnetic_order": "none"}, "notes_on_the_results": {"notes": ["The remaining notes are on the crystal's structure and ground state.", "The crystal's strongest bonds, judged by their lengths, formed layers before its relaxation, and now form a three-dimensional network."]}, "run_times": {"this_property": ["Our DFT code, r²SCAN+rVV10 single point with Bader charges (8 atoms, 180 k-points): 39 s on 16 vCPUs (Intel Xeon)."]}}